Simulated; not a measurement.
{"formula": "Ga2Si2O7", "space_group": "P2_1/c", "property": "lattice thermal conductivity", "of": {"temperature_K": 600}, "method": {"name": "the phonons' Boltzmann equation with three-phonon, four-phonon and isotope scattering, and wave-like tunnelling between branches, on forces from r²SCAN", "program": "The DFT code, phono3py 4.13 and FourPhonon 1.3, with our own scripts for the force constants", "known_error": "In our test of r²SCAN near 300 K on 44 crystals that are bonded in three dimensions, it lay typically 13% above single crystals' measured values and 50% above polycrystals', and one in ten was off by a factor of 2."}, "notes": ["The crystal is taken as perfectly ordered, and any mixing of its elements on one kind of site, as in a solid solution, would usually lower the conductivity, and greatly if their masses differ widely.", "The conductivity is a mean over directions, for the perfect lattice as it is at 0 K, whether or not that survives to this temperature.", "The force constants were fitted to the forces in 70 randomly displaced supercells, with Born charges found by perturbation theory with r²SCAN.", "The strongest bonds set the cubic forces' share, which says little of a loosely held atom.", "The carriers' medians are weighted by the heat that each mode carries, and that of the free path needn't be the product of the other two. These medians follow whichever modes still carry the heat, so more scattering can raise them.", "Branches are counted from the lowest at each wavevector.", "The phonons' mesh has 315 wavevectors, and a listed mode's share of the heat is that of all its equivalent wavevectors together. The modes nearest Γ also stand for the longer waves that the mesh misses, so their shares, and those of the lowest frequencies, depend on the mesh.", "Tunnelling between branches is in the conductivity, and is left out of the shares of the heat and of the medians.", "The grains' walls are taken to scatter every phonon. The values by axis within one grain have the bulk crystal's tunnelling.", "Wavevectors q are in the reciprocal axes of the conventional cell.", "The remaining notes are on the crystal's structure and ground state.", "The gap in r²SCAN is typically 20 to 30% too narrow, by our tests."], "caution": "The crystal's structure or ground state is in some doubt; see the notes after the results.", "structure": {"cell": {"a": 4.74, "b": 9.414, "c": 5.525, "beta": 102.31}, "sites": [["Ga", "4e", 0.3486, 0.1823, 0.6462], ["Si", "4e", 0.152, 0.6014, 0.3321], ["O", "2a", 0, 0, 0], ["O", "4e", 0.1029, 0.2091, 0.3102], ["O", "4e", 0.2991, 0.5085, 0.1506], ["O", "4e", 0.4044, 0.7018, 0.502]], "relaxed_in": "r²SCAN", "starting_structure": "a calculated one from the Alexandria database"}, "values": {"conductivity_W_per_m_K": 5.0, "conductivity_by_axis_W_per_m_K": {"a": 5.2, "b": 5.2, "c": 4.5}, "principal_conductivities_W_per_m_K": [4.3, 5.2, 5.5], "isotopically_pure_conductivity_W_per_m_K": 5.0, "conductivity_in_100_nm_grains_W_per_m_K": 3.6, "conductivity_by_axis_within_one_100_nm_grain_W_per_m_K": {"a": 3.6, "b": 3.6, "c": 3.3}, "frequency_below_which_heat_is_carried_in_100_nm_grains_cm-1": {"50%": 85, "90%": 321}, "percent_of_heat_by_the_lowest_three_branches_in_100_nm_grains": 66, "lattice_thermal_diffusivity_mm2_per_s": 1.5, "isochoric_heat_capacity_MJ_per_m3_K": 3.29, "heat_carriers": {"median_free_path_nm": 33, "median_speed_km_per_s": 3.7, "median_lifetime_ps": 8.2, "percent_of_heat_capacity_that_carries_half_the_heat": 0.44}, "frequency_below_which_heat_is_carried_cm-1": {"50%": 67, "90%": 205}, "percent_of_heat_by_frequency_cm-1": {"0 to 50": 30, "50 to 100": 41, "100 to 150": 14, "150 to 200": 4, "200 to 250": 2, "250 to 300": 1, "300 to 350": 1, "350 to 400": 1, "400 to 450": 0, "over 450": 5}, "percent_of_heat_by_branch": {"1": 26, "2": 31, "3": 19, "4": 4, "5": 4, "6": 1, "7 to 66": 15}, "modes_that_carry_the_most_heat": [{"branch": 2, "at": "q = (0, 1/5, 0)", "equivalent_wavevectors": 2, "frequency_cm-1": 32, "speed_km_per_s": 4.4, "lifetime_ps": 58, "percent_of_heat": 4.4}, {"branch": 3, "at": "q = (1/9, 0, 0)", "equivalent_wavevectors": 2, "frequency_cm-1": 63, "speed_km_per_s": 7.6, "lifetime_ps": 14, "percent_of_heat": 3.8}, {"branch": 2, "at": "q = (1/9, 0, 0)", "equivalent_wavevectors": 2, "frequency_cm-1": 36, "speed_km_per_s": 4.4, "lifetime_ps": 41, "percent_of_heat": 3.6}, {"branch": 2, "at": "q = (0, 0, 1/7)", "equivalent_wavevectors": 2, "frequency_cm-1": 36, "speed_km_per_s": 3.9, "lifetime_ps": 46, "percent_of_heat": 3.6}, {"branch": 3, "at": "q = (0, 1/5, 0)", "equivalent_wavevectors": 2, "frequency_cm-1": 52, "speed_km_per_s": 7.0, "lifetime_ps": 18, "percent_of_heat": 3.4}, {"branch": 1, "at": "q = (1/9, 1/5, 0)", "equivalent_wavevectors": 4, "frequency_cm-1": 40, "speed_km_per_s": 3.7, "lifetime_ps": 33, "percent_of_heat": 3.4}, {"branch": 1, "at": "q = (0, 1/5, 0)", "equivalent_wavevectors": 2, "frequency_cm-1": 29, "speed_km_per_s": 4.0, "lifetime_ps": 45, "percent_of_heat": 2.8}, {"branch": 1, "at": "q = (0, 0, 1/7)", "equivalent_wavevectors": 2, "frequency_cm-1": 35, "speed_km_per_s": 3.9, "lifetime_ps": 34, "percent_of_heat": 2.6}], "heat_capacity_weighted_anharmonic_linewidth_percent_of_frequency": 3.3, "cubic_forces_at_classical_thermal_displacements_percent_of_harmonic": 18, "four_phonon_percent_of_heat_carrying_phonons_scattering": 11, "tunnelling_percent_of_conductivity": 13}, "ground_state": {"method": "r²SCAN", "program": "dft", "energy_above_hull_meV_per_atom": 32, "magnetic_order": "none"}, "notes_on_the_results": {"notes": ["The direction of the lowest principal value lies 20° from c.", "The conductivity would be 12% higher without four-phonon scattering, and unchanged in the relaxation-time approximation.", "Our own correction for the longest sound waves, which phono3py's mesh samples poorly, gives 16% of the conductivity.", "Tunnelling isn't calculated again for the mean values without four-phonon scattering, with one isotope of each element and in grains, but is held at 0.64 W/(m K).", "By the fitted force constants, the lowest optical mode at Γ is 101 cm⁻¹, with 74% of its kinetic energy on Ga and 19% on O; and the lowest mode of the waves that double the cell, at q = (0, 1/2, 0), is 68 cm⁻¹, moving the atoms mostly along c, with 53% of its kinetic energy on Ga, 32% on O and 15% on Si.", "A separate calculation of its harmonic spectrum, by frozen waves, found no imaginary mode at its own wavevectors.", "The remaining notes are on the crystal's structure and ground state.", "Learned potentials relaxed some other structures of this formula and put them higher, and DFT didn't calculate them, so one may still be lower."]}, "run_times": {"this_property": ["Drawing of randomly displaced supercells: 3 s on 4 vCPUs (Intel Xeon).", "r²SCAN single point, 73 runs: from 10 s (66 atoms, 4 k-points) to 2.4 min (88 atoms, 2×2×2 k-mesh) on 4 vCPUs, summing to 45 min.", "r²SCAN single point (66 atoms, 12 k-points): 10 s on 16 vCPUs (AMD EPYC).", "r²SCAN DFPT permittivity and Born charges with their ground state (22 atoms, 40 k-points, further k-points of its own for the field's response): 37 s on 4 vCPUs (Intel Xeon 6975P-C).", "phono3py and FourPhonon, phonon Boltzmann transport with three-phonon scattering and randomly sampled four-phonon processes, after a fit of force constants to given forces (22 atoms, 315 three-phonon q-points): 6.0 min on 16 vCPUs (AMD EPYC).", "Together these used 4.7 vCPU-hours."]}}